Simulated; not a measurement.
{"formula": "MnSe2O5", "space_group": "Pbcn", "property": "orbital make-up of the electronic states", "method": {"name": "r²SCAN+U (U = 1.7 eV on Mn), with Löwdin's projections of the states", "program": "our DFT code", "known_error": "In our tests on eleven compounds of Cr to Ni, VASP's U, which acts on other orbitals than our DFT code's, gave the d states 1 to 9 points more of the valence edge, in one made the lowest empty state another band's, and moved the d states' centre up by up to 0.4 eV and the anion's p down by up to 0.6 in the five where those were compared, while another choice of orbitals often changes a share by 10 to 60% of itself."}, "notes": ["Our DFT code projects the states on free atoms' orbitals, made orthogonal by Löwdin's method, and our own script averages over energy, so counts and shares are approximate.", "A shell's centre is the mean energy of the middle 80% of its filled states, over all its element's atoms, and its marks are the means around their 10% and 90% points. Its count includes its share of the bonds, so a formally empty shell has one too.", "What a shell has below the lowest energy that is counted, as in the 2s bands of N, O and F, is left out, so its count can be short.", "Energies are from the valence-band top, and states are counted down to −12 eV. A shell may have gaps between its marks, so its centre is a mean and needn't be a level. Weight in a distant band can pull a mark far out, and the centre too.", "The U lowers the filled states of the shell that it acts on and raises the empty ones, so these figures depend on its size.", "The shares of the highest filled and the lowest empty state are means over any states that are degenerate with them. Those within 0.3 eV can differ, since a flatter band nearby can outweigh that state.", "The rest of the states lies in shells that aren't named, such as most elements' outer s, or in no orbital, as between the atoms. Most metals' empty p shells aren't projected on, so their neighbours' counts and shares take in part of that weight.", "These states are calculated without spin–orbit coupling, which would split Se 4p.", "The remaining notes are on the crystal's structure and ground state.", "In our tests on oxides of divalent Mn or Ni, the gap in r²SCAN with a U was mostly too narrow, by up to 1.8 eV.", "r²SCAN+U can choose the wrong magnetic order, or give one to a crystal that really has none."], "values": {"filled_shells": {"Mn 3d": {"electrons_per_atom": 5.1, "centre_eV": -2.31, "lower_mark_eV": -4.8, "upper_mark_eV": -0.5}, "Se 4p": {"electrons_per_atom": 2.0, "centre_eV": -5.85, "lower_mark_eV": -7.7, "upper_mark_eV": -2.2}, "O 2p": {"electrons_per_atom": 4.8, "centre_eV": -3.88, "lower_mark_eV": -7.1, "upper_mark_eV": -1.7}}, "shares_within_0.3_eV_of_the_valence_band_top_percent": {"Mn 3d": 50, "O 2p": 43, "Se 4p": 3, "the rest": 4}, "shares_within_0.3_eV_of_the_conduction_band_bottom_percent": {"Se 4p": 59, "O 2p": 22, "Mn 3d": 4, "the rest": 15}, "shares_of_the_highest_filled_state_percent": {"Mn 3d": 49, "O 2p": 46, "Se 4p": 1, "the rest": 3}, "shares_of_the_lowest_empty_state_percent": {"Se 4p": 58, "O 2p": 21, "Mn 3d": 6, "the rest": 15}}, "structure": {"cell": {"a": 6.855, "b": 10.656, "c": 6.306}, "sites": [["Mn", "4c", 0, 0.0584, 0.25], ["Se", "8d", 0.1295, 0.3445, 0.0375], ["O", "4c", 0, 0.4288, 0.25], ["O", "8d", 0.1641, 0.0681, 0.546], ["O", "8d", 0.1952, 0.2128, 0.1604]], "relaxed_in": "r²SCAN+U (U = 1.7 eV on Mn)", "starting_structure": "a measured one from the Crystallography Open Database"}, "ground_state": {"method": "r²SCAN+U", "program": "our DFT code", "energy_above_hull_meV_per_atom": 0, "magnetic_order": "antiferromagnetic"}, "run_times": {"this_property": ["Our DFT code, r²SCAN+U single point with density of states (32 atoms, 48 k-points, 432-point k-mesh for the density of states, spin-polarised): 8.8 min on 16 vCPUs (AMD EPYC)."]}}